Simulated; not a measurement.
{"formula": "NaAlVF6", "space_group": "P-31c", "property": "Bader charges", "method": {"name": "r²SCAN+U (U = 1 eV on V), with Bader's analysis of the density", "program": "our DFT code", "known_error": "In our tests on over 100 crystals, our DFT code's and VASP's mean charges of an element differed by 0.01 e in the median, and by about 0.3 e at most, in perchlorates, where our DFT code's match a calculation with all the electrons."}, "notes": ["A Bader charge is not an oxidation state: in a salt it's usually smaller, and in an alloy it also counts how the atoms share the space.", "Our own script averages the atoms' charges, and gives any maximum of the density on a bond between two like atoms of a non-metal or metalloid to those atoms.", "The remaining notes are on the crystal's structure and ground state.", "In our tests on five chlorides and bromides, the gap in r²SCAN with a U was up to 1.5 eV too narrow. We have tested no fluoride, whose gap may be several eV too narrow.", "r²SCAN+U can choose the wrong magnetic order, or give one to a crystal that really has none."], "caution": "The crystal's structure or ground state is in some doubt; see the notes after the results.", "structure": {"cell": {"a": 5.201, "c": 9.402}, "sites": [["Na", "2b", 0, 0, 0], ["Al", "2c", "1/3", "2/3", 0.25], ["V", "2d", "2/3", "1/3", 0.25], ["F", "12i", 0.0393, 0.3811, 0.1426]], "relaxed_in": "r²SCAN+U (U = 1 eV on V)", "starting_structure": "a calculated one from the Alexandria database"}, "values": {"mean_charges_e": {"Na": 0.92, "Al": 2.63, "V": 1.62, "F": -0.86}, "mean_basin_volumes_Å3": {"Na": 8.3, "Al": 3.0, "V": 11.0, "F": 14.6}}, "ground_state": {"method": "r²SCAN+U", "program": "our DFT code", "energy_above_hull_meV_per_atom": 16, "magnetic_order": "antiferromagnetic", "kind_of_order_is_decided_in_this_method": false}, "notes_on_the_results": {"notes": ["The remaining notes are on the crystal's structure and ground state.", "The magnetic order is undecided, since the lowest states are too close to rank with confidence.", "The gap depends on the order: in r²SCAN+U and on the same k-points, another state, with a net moment of 3.0 μB per formula unit, has a gap that is 0.14 eV narrower."]}, "run_times": {"this_property": ["Our DFT code, r²SCAN+U single point with Bader charges (36 atoms, 96 k-points, spin-polarised): 54 s on 16 vCPUs (Intel Xeon)."]}}